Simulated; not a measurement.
{"formula": "K4GaCl5", "space_group": "I4/m", "property": "relaxed structure and formation energy", "method": {"name": "r²SCAN+rVV10", "program": "dft"}, "notes": ["A learned potential took the relaxation's first steps, and DFT finished it. No distortion of lower symmetry was looked for, except any that an order of spins or orbitals brings, so the crystal may be unstable against one.", "The hull is built from a list of measured and predicted phases of these elements, in the same method. Most of those were relaxed by a learned potential and then loosely by DFT, which in a few left the potential's cell as it was.", "A label such as Cl1 counts that element's sites, in the structure's order.", "The formation energy is relative to bcc K, α-Ga and Cl₂ molecules.", "Our list of phases has no other structure of this formula, so none was compared.", "The gap of a halide in r²SCAN+rVV10 is typically 25 to 35% too narrow, by our tests."], "values": {"formation_energy_eV_per_atom": -1.97, "energy_above_hull_meV_per_atom": 70, "cohesive_energy_eV_per_atom": 3.3, "band_gap_eV": 3.84, "gap_is_direct": false, "least_direct_gap_eV": 3.85, "density_g_per_cm3": 2.26, "volume_Å3_per_atom": 29.59, "magnetic_order": "none", "dimensions_of_bonding": 3, "is_polar": false, "nearest_neighbours_Å": {"Ga–Cl": 3.04, "K–Cl": 3.08}, "neighbours": {"K": "6 Cl at 3.08 to 3.14 Å [KCl₆ octahedron]", "Ga": "6 Cl (4 at 3.04 and 2 at 3.09 Å) [GaCl₆ octahedron]", "Cl1": "4 K at 3.08 Å and 2 Ga at 3.09 Å", "Cl2": "1 Ga at 3.04 Å and 5 K (2 at 3.09, 2 at 3.10 and 1 at 3.14 Å)"}, "lowest_mixture_of_other_formulas": [{"formula": "KCl", "space_group": "Fm-3m", "share_of_atoms": 0.7, "formation_energy_eV_per_atom": -2.288, "structure_is_from": "the Materials Project"}, {"formula": "KGaCl3", "space_group": "P-3", "share_of_atoms": 0.25, "formation_energy_eV_per_atom": -1.754, "structure_is_by_analogy": true}, {"formula": "Ga", "share_of_atoms": 0.05}], "energy_above_that_mixture_meV_per_atom": 70}, "structure": {"cell": {"a": 9.78, "c": 6.188}, "sites": [["K", "8h", 0.2015, 0.4003, 0], ["Ga", "2a", 0, 0, 0], ["Cl", "2b", 0, 0, 0.5], ["Cl", "8h", 0.0974, 0.7043, 0]], "relaxed_in": "r²SCAN+rVV10", "before_relaxation": {"source": "a calculated one, made by putting other elements into a structure from the Materials Project or the Crystallography Open Database and relaxing it with the learned potential PET-OMat", "space_group": "I4/m", "cell": {"a": 9.995, "c": 6.34}, "sites": [["K", "8h", 0.2019, 0.4, 0], ["Ga", "2a", 0, 0, 0], ["Cl", "2b", 0, 0, 0.5], ["Cl", "8h", 0.0955, 0.706, 0]]}}, "notes_on_the_results": {"notes": ["Through its 6 Cl, Ga shares corners with 2 Ga (Ga–Cl–Ga 180°). That count leaves out K.", "No moments survive from a start with parallel spins.", "The band gap is indirect, from the zone-boundary point k = (0.5, 0.5, 0.5) to the zone-boundary point k = (0.5, 0, 0.5). The least direct gap lies at the zone-boundary point k = (0.5, 0.5, 0.5). Here k is in the reciprocal axes of the conventional cell."], "on_the_method": {"known_error": "On compounds with a large volume per atom in our tests, it missed measured formation enthalpies by 0.06 eV per atom and volumes by 1.7% on average. Its competing phases and elements may have used any of our builds. Put on one zero, their energies agreed within 0.13 meV per atom in nine of ten, but about one magnetic run in fifty ended in another state."}}, "run_times": {"relaxation_and_ground_state": ["The learned potential PET-MAD, first guess at the structure, which DFT may not use (10 atoms): 13 s on 4 vCPUs (AMD EPYC).", "r²SCAN+rVV10 single point (10 atoms, 32 k-points, spin-polarised): 11 s on 4 vCPUs (Intel Xeon).", "r²SCAN+rVV10 relaxation (10 atoms, 32 k-points, 5 steps): 12 s on 4 vCPUs (Intel Xeon).", "r²SCAN+rVV10 relaxation (10 atoms, 160 k-points, 2 steps): 8 s on 16 vCPUs (Intel Xeon).", "r²SCAN+rVV10 single point with band energies (10 atoms, 32 k-points, bands at 47 k-points): 7 s on 16 vCPUs (Intel Xeon).", "r²SCAN+rVV10 single point with band energies (10 atoms, 32 k-points, bands at 26 k-points): 12 s on 4 vCPUs (Intel Xeon).", "Together these used 7.2 vCPU-minutes."]}}